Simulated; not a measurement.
{"title": "A matched pair for the selective deposition of W: WF₆, with aniline as the inhibitor, on W(110) and on Si₃N₄", "precursor": "WF₆ [tungsten hexafluoride]", "inhibitor": "aniline", "co-reactant": "H₂ [hydrogen]", "series": ["Selective deposition: each precursor, after aniline, on two surfaces. The first is bare W(110), and the second is amorphous Si₃N₄ with 4.3 NH₂ and 4.3 NH per nm²", "Selective deposition: WF₆ [tungsten hexafluoride], after each inhibitor, on two surfaces. The first is bare W(110), and the second is amorphous Si₃N₄ with 4.3 NH₂ and 4.3 NH per nm²"], "method": "Plane-wave PAW DFT, on periodic slabs. Learned potentials quenched any glass and proposed the poses and paths, and r²SCAN+rVV10 refined the lowest, so it gives the structures, bond lengths and charges. The other functionals' energies are single points on those structures, with hybrids only where the slab has a gap. A lower pose or path may exist, and only a few sorts of first reaction were searched. On a layer those were up to three sorts at what is left of the surface, and one attack on the inhibitor.", "known_errors": "Such calculations failed our test of whether they predict a measured selectivity. A kinetic rule, which we fixed beforehand, turned their energies into a call of growth on one surface, on the other, or with no selectivity. It was right for 22 of 50 published cases (44%), where always saying “no selectivity” is right for 25. Of the 25 selective cases it got 6 and had 3 backwards, and it called 9 of the other 25 selective. Where all the functionals agreed it was right for 19 of 38. On 24 further cases it got 11, as does that same guess. This tests the slabs, the energies and that rule together, and says nothing of any one energy's accuracy. The simpler comparisons of rates that are given here weren't tested themselves, and neither they nor the methods' agreement should be read as a forecast of whether or where a film grows. Each surface is one small, ideal patch, which is taken to stay as it is. A rate is that of the most reactive site that was found, however scarce, so a face with few such sites can seem as reactive as one with many. Steps, grain boundaries, dirt, later reactions, the precursor's decomposition in the gas and the growth of nuclei are left out, so a ratio of first steps' rates isn't a film's selectivity. This method's transition states missed our check against measurements: r²SCAN+rVV10 put 18 of 19, mostly of small molecules on silicon and metals, lower against the gas than experiments do, and was off by 0.38 eV on average (76% of their mean size, or 3.7 decades in a rate at 250 °C), and rev-vdW-DF2 by 0.30 eV (59%). A second check judged r²SCAN+rVV10's mean errors by pass marks that we fixed beforehand. Its measurements are mostly of small molecules, and its desorptions mostly of weakly bound ones, near 200 K. The 55 free-energy barriers to desorption from metals were 22% off, mostly too high, which passes, but is no better than guessing one value for all (rev-vdW-DF2 was 30% off, mostly too low, and misses). Without Au and Ag r²SCAN+rVV10's error is 32%, which would miss. The 31 on bare oxides and graphite were 18% off, which passes (rev-vdW-DF2 was 29% off, and misses). The 20 prefactors of desorption were 1.5 decades off, mostly too high, which only just passes, but is no better than guessing one value for all. The 16 free-energy barriers to a first reaction on metals were 26% off, mostly too low, which misses (rev-vdW-DF2 was 26% off, mostly too low, and misses). The 14 free-energy barriers to a layer's decomposition on metals were 51% off, mostly too high, which misses, and is no better than guessing one value for all (rev-vdW-DF2 was 50% off, and misses). The worst was four times too high, in a perfect layer that left its fragments no free site, and 3 more layers gave no value. The 10 chances that a precursor reacts at a collision were 4.2 decades off, too high in 8, which misses, and is no better than guessing one value for all (rev-vdW-DF2 was 4.0 decades off, too high in 8, and misses). About half of those references are our estimates from the dose that saturates a face, whereas the calculation is for its best site. The 12 chances that H₂ or CH₄ reacts at a collision with a metal were 1.6 decades off, too high in 12, which passes (rev-vdW-DF2 was 1.0 decades off, too high in 10, and passes). The 43 full layers' densities were 27% off, which misses. On metals the outcome was right for 42 of 43 molecules that react on heating, and 18 of 27 that leave whole, which misses. Another 5 of its slowest cases hadn't ended. No rate was checked for a precursor of Mo, Ru or Hf, on a native oxide, or for any precursor on a layer. The Si₃N₄ slab isn't in its lowest form. The values here count from the slab as it was prepared, unless they say otherwise.", "definitions": "Energies are electronic ones, in eV, with no zero-point term. A binding energy, a top and a reaction energy count from the surface and the molecule apart, and are negative where they lie lower. A reaction's top is its highest saddle, or what stands in for one, and its products may lie higher still. Its barrier is that top above the whole molecule's bound state, as it's given. No barrier was searched between that state and the gas or a path's start, so the desorption barrier is taken as the binding's size. A reaction's values are those of the site where its path was followed, and its product may lie lower at another. A table of the fastest reaction's rates takes each method's own fastest at each temperature. But on a layer each reaction's way in from the gas was followed too, and gives the top where it's the harder step. A layer's loss counts from the intact layer, with any co-reactant apart. It's that of one of the better-held molecules, so a weaker one may go sooner, and the last ones later. A method that has no value for it is given r²SCAN+rVV10's in the fates. Those and the uptakes are a freshly dosed layer's, before any co-reactant. A star marks what is bound to the surface, and ·H a molecule or ligand that has taken up a hydrogen.", "rates": {"about": "Rates are by transition-state theory, from each named method's energies on r²SCAN+rVV10's structures, with a value for each temperature. The spread is the range of the methods' logarithms. rev-vdW-DF2 and optB88-vdW are close kin, so their agreement shows little. Gases are ideal, with their translation, rigid rotation, symmetry number and spin. Calculated vibrations are r²SCAN+rVV10's harmonic ones, of the whole molecule and of the surface's light atoms that it engages. A small imaginary one counts as real, and any under 50 cm⁻¹ is raised to that. Vibrations from the clean face are r²SCAN+rVV10's harmonic ones for the same sort of state without the inhibitor, so they leave out any entropy that crowding takes. Estimated vibrations come from a rule of ours, which turns a gas's rigid motions into soft vibrations and is fitted to calculated ones, so their prefactors are only typical ones. On 919 calculated states, most of them outside that fit, it misses the free energy's thermal part by 12% on average (about 13-fold in a rate at 280 °C), and by far more with bulky ligands, so it's shifted to match a like calculated state where there is one. Every site is taken to cover 0.2 nm², to match the calculated one, to ignore its neighbours and to trap each molecule that strikes it while it's empty. Desorption follows from that by detailed balance. “At once” marks a constant over kT/h, about 10¹³ s⁻¹, where this theory fails and no spread is given. A reaction's rate is how fast an unreacted site is converted for good, if that were its only reaction. A product can fall back until its by-product leaves, or until a further step uses it up, which is assumed to take a second. Only the time that a site spends unreacted is counted, so a rate can exceed that step's. A layer's group that leaves as a molecule counts as lost only once it's in the gas. An H atom that splits off an arriving molecule on a metal is assumed not to return. The rate includes the wait for a molecule, so it can't exceed the collisions, and methods that all reach that limit may still differ on the barrier. Tunnelling, other conformers and a weakly bound molecule's free gliding are left out, so the spread isn't the whole error. These are single steps on an ideal face, and not rates of growth.", "celsius": [250, 400, 550], "pressures_Pa": {"precursor": 10, "inhibitor": 100, "co-reactant": 100}}, "surfaces": {"W(110)": {"is": "bare W(110)", "work_function_eV": {"r²SCAN+rVV10": 4.99}}, "Si₃N₄": {"is": "amorphous Si₃N₄ with 4.3 NH₂ and 4.3 NH per nm²", "note": "This is one patch of 1.2 nm² of one glass, whose sites differ from each other and from other patches'. Its top has tetrahedra that share an edge, which may be unusually reactive.", "slab's_band_edges_from_the_vacuum_eV": {"r²SCAN+rVV10": {"highest_filled": -4.53, "lowest_empty": -0.76}, "HSE06-D3(BJ)": {"highest_filled": -5.15, "lowest_empty": -0.75}}}}, "precursor_on_the_clean_surfaces": {"W(110)": {"cell": "1.13 nm², 64 atoms before the gas, 3×3 k-points and 570 eV", "doubts": ["Some of these results are doubtful; see the notes after them."], "whole_molecule": {"held_by": "3 bonds between its F and the face's W and 3 bonds between its W and the face's W", "shortest_distances_Å": {"its F to the face's W": 2.09, "its W to the face's W": 2.84}, "its_most_stretched_bond": "W–F, by 12%", "bader_charge_of_the_bound_molecule_e": -1.28, "binding_energy_eV": {"r²SCAN+rVV10": -2.19, "rev-vdW-DF2": -1.66, "optB88-vdW": -1.75, "spread": "0.53 eV (24%)"}, "vibrations": "calculated", "desorption": {"log10_prefactor_per_second_at_400_C": 16.7, "log10_rate_constant_per_second": {"r²SCAN+rVV10": [-3.2, 1.3, 4.1], "rev-vdW-DF2": [2.0, 5.3, 7.4], "optB88-vdW": [1.1, 4.6, 6.8], "spread": [5.2, 4.0, 3.3]}}}, "fastest_reaction_by_r²SCAN+rVV10_at_400_C": {"equation": "WF₆ → WF₅* + F* (one of its paths)", "sort": "scission of its W–F bond", "lengths_at_its_top_Å": {"W–F, parting": 2.1}, "bader_charge_of_the_gas's_atoms_at_its_end_e": -2.07, "vibrations": "calculated", "log10_prefactor_per_second_at_400_C": 12.3}, "other_reactions": [{"equation": "WF₆ → WF₅* + F* (one of its paths)", "notes_on_the_results": {"doubts": ["At 400 °C its product mostly falls back."]}}], "notes_on_the_results": {"doubts": ["The search for poses also met a reacted state (WF₆ → WF₄* + F* + F*) at about -4.1 eV in r²SCAN+rVV10, below the bound molecule and every product on the surface that is given. No path to it is given, so the molecule may be held more firmly than these values and rates suggest."]}}, "Si₃N₄": {"cell": "1.16 nm², 105 atoms before the gas, 1×1 k-points and 570 eV", "doubts": ["Some of these results are doubtful; see the notes after them."], "whole_molecule": {"held_by": "1 bond between its F and the face's Si, 2 bonds between its W and the face's N and 3 hydrogen bonds between its F and the face's H", "shortest_distances_Å": {"its F to the face's Si": 1.81, "its W to the face's N": 2.18, "its F to the face's H": 2.08}, "its_most_stretched_bond": "W–F, by 23%", "bader_charge_of_the_bound_molecule_e": -0.63, "binding_energy_eV": {"r²SCAN+rVV10": -1.37, "rev-vdW-DF2": -1.05, "optB88-vdW": -1.21, "HSE06-D3(BJ)": -1.27, "ωB97M-V": -1.33, "spread": "0.32 eV (23%)"}, "vibrations": "calculated", "desorption": {"log10_prefactor_per_second_at_400_C": 18.7, "log10_rate_constant_per_second": {"r²SCAN+rVV10": [7.1, 9.7, 11.3], "rev-vdW-DF2": [10.2, 12.1, "at once"], "optB88-vdW": [8.6, 10.9, 12.3], "HSE06-D3(BJ)": [8.1, 10.5, 12.0], "ωB97M-V": [7.4, 10.0, 11.6], "spread": [3.1, 2.4, null]}}}, "fastest_reaction_by_r²SCAN+rVV10_at_400_C": {"equation": "N–H* + WF₆ → N–WF₅* + HF", "doubts": ["Some of these results are doubtful; see the notes after them."], "sort": "exchange of its F with the face's N–H", "lengths_at_its_top_Å": {"N–H, parting": 3.68, "W–F, parting": 3.58, "W–N, forming": 1.92}, "reaction_energy_with_the_by_product_in_the_gas_eV": {"r²SCAN+rVV10": -0.14, "rev-vdW-DF2": -0.11, "optB88-vdW": -0.24, "HSE06-D3(BJ)": -0.44, "spread": "0.33 eV (236%)"}, "desorption_barrier_of_the_by_product_eV": {"r²SCAN+rVV10": 0.35, "rev-vdW-DF2": 0.28, "optB88-vdW": 0.32, "HSE06-D3(BJ)": 0.27, "spread": "0.08 eV (23%)"}, "vibrations": "calculated", "log10_prefactor_per_second_at_400_C": 15.9, "notes_on_the_results": {"doubts": ["Its saddle is very loose, or another motion's."]}}, "other_reactions": [{"equation": "WF₆ → WF₅* + F*, opening one of the face's Si–N bonds", "doubts": ["Some of these results are doubtful; see the notes after them."], "notes_on_the_results": {"doubts": ["At 400 °C its product mostly falls back.", "Its top has no imaginary vibration among the atoms that were moved, so it's very flat, or needs more of the face to move.", "One of its bonds parts where no saddle was located, so its saddle is that of another stage."]}}], "notes_on_the_results": {"doubts": ["The bound molecule has a bond far longer than in the gas (W–F, by 23%), so it's only loosely called whole."]}}}, "inhibitor_on_the_clean_surfaces": {"W(110)": {"cell": "1.13 nm², 64 atoms before the gas, 3×3 k-points and 510 eV", "whole_molecule": {"held_by": "10 bonds between its C and the face's W and 1 bond between its N and the face's W", "shortest_distances_Å": {"its C to the face's W": 2.19, "its N to the face's W": 2.28}, "its_most_stretched_bond": "C–C, by 6%", "bader_charge_of_the_bound_molecule_e": -1.12, "binding_energy_eV": {"r²SCAN+rVV10": -3.68, "rev-vdW-DF2": -3.2, "optB88-vdW": -2.91, "spread": "0.77 eV (21%)"}, "vibrations": "calculated", "desorption": {"log10_prefactor_per_second_at_400_C": 19.1, "log10_rate_constant_per_second": {"r²SCAN+rVV10": [-16.1, -8.2, -3.3], "rev-vdW-DF2": [-11.5, -4.6, -0.3], "optB88-vdW": [-8.7, -2.4, 1.5], "spread": [7.4, 5.8, 4.8]}}}, "fastest_reaction_by_r²SCAN+rVV10_at_400_C": {"equation": "aniline → NHPh* + H*, by N–H scission", "doubts": ["Some of these results are doubtful; see the notes after them."], "sort": "scission of its N–H bond", "lengths_at_its_top_Å": {"N–H, parting": 1.38}, "bader_charge_of_the_gas's_atoms_at_its_end_e": -1.82, "vibrations": "calculated", "log10_prefactor_per_second_at_400_C": 13.6, "notes_on_the_results": {"doubts": ["By r²SCAN+rVV10 at 400 °C its H could return within a second, so its rate holds only if that H is carried off.", "Its reaction energy is that of a lower form of the product, to which no way was calculated."]}}, "other_reactions": [{"equation": "aniline → C₆H₆N* + H*, by C–H scission"}]}, "Si₃N₄": {"cell": "1.16 nm², 105 atoms before the gas, 1×1 k-points and 510 eV", "whole_molecule": {"held_by": "1 hydrogen bond between its H and the face's N", "shortest_distances_Å": {"its H to the face's N": 2.11}, "bader_charge_of_the_bound_molecule_e": -0.02, "binding_energy_eV": {"r²SCAN+rVV10": -0.89, "rev-vdW-DF2": -0.82, "optB88-vdW": -0.97, "HSE06-D3(BJ)": -0.98, "ωB97M-V": -0.91, "spread": "0.16 eV (18%)"}, "vibrations": "calculated", "desorption": {"log10_prefactor_per_second_at_400_C": 16.9, "log10_rate_constant_per_second": {"r²SCAN+rVV10": [9.6, 11.3, 12.3], "rev-vdW-DF2": [10.3, 11.8, 12.7], "optB88-vdW": [8.8, 10.6, 11.7], "HSE06-D3(BJ)": [8.8, 10.6, 11.7], "ωB97M-V": [9.4, 11.1, 12.2], "spread": [1.5, 1.2, 1.0]}}}, "fastest_reaction_by_r²SCAN+rVV10_at_400_C": {"equation": "NH₂* + aniline → NHPh* + NH₃", "sort": "condensation of its N–H with the face's N–H group", "lengths_at_its_top_Å": {"N–H, parting": 1.7, "H–N, forming": 1.06, "Si–N, forming": 2.51}, "reaction_energy_with_the_by_product_in_the_gas_eV": {"r²SCAN+rVV10": -0.27, "rev-vdW-DF2": -0.25, "optB88-vdW": -0.33, "HSE06-D3(BJ)": -0.35, "ωB97M-V": -0.32, "spread": "0.10 eV (37%)"}, "desorption_barrier_of_the_by_product_eV": {"r²SCAN+rVV10": 0.51, "rev-vdW-DF2": 0.48, "optB88-vdW": 0.54, "HSE06-D3(BJ)": 0.51, "ωB97M-V": 0.5, "spread": "0.06 eV (12%)"}, "vibrations": "calculated and estimated", "log10_prefactor_per_second_at_400_C": 11.5}, "other_reactions": [{"equation": "aniline → NHPh* + H*, by N–H scission, opening one of the face's Si–N bonds", "notes_on_the_results": {"doubts": ["At 400 °C its product mostly falls back."]}}]}}, "inhibitor_layers": {"W(110)": {"form": "a layer of C₆H₆N from aniline, held by N–W and C–W bonds (aniline → C₆H₆N* + ½ H₂)", "molecules_in_the_cell": 4, "molecules_per_nm2": 2.7, "height_Å": 3.5, "bonds_to_the_face": {"N–W": {"for_each_molecule": 2.0, "mean_Å": 2.21}, "C–W": {"for_each_molecule": 6.0, "mean_Å": 2.4}}, "share_of_the_face_hidden_from_above": 0.9, "widest_opening_from_above_Å": 1.9, "widest_opening_with_one_missing_Å": 4.2, "energy_of_adding_the_first_eV": {"r²SCAN+rVV10": -3.16, "rev-vdW-DF2": -2.84, "optB88-vdW": -2.62, "spread": "0.54 eV (17%)"}, "loss_by_H₂": {"equation": "C₆H₆N* + H₂ → aniline + H*", "doubts": ["Some of these results are doubtful; see the notes after them."], "note": "In r²SCAN+rVV10 its top is crossed far faster than this, and the rate is set by the escape of what leaves.", "reaction_energy_with_the_by_product_in_the_gas_eV": {"rev-vdW-DF2": 1.9, "optB88-vdW": 1.74}, "vibrations": "calculated", "notes_on_the_results": {"doubts": ["Its path passes through a minimum at -1.43 eV in r²SCAN+rVV10, and its rate includes the wait there, with another state's vibrations standing in for that minimum's.", "The layer is crowded, in that its weakest molecule gains 1.6 eV less than a lone one in r²SCAN+rVV10. Any one molecule's loss can relieve that, so a fast loss may only thin the layer."]}}}, "Si₃N₄": {"no_layer": "No layer was built, since by r²SCAN+rVV10 the whole molecule leaves within a second even at 100 °C, and no reaction that was found would leave a lasting product within an hour at 1 kPa and up to 400 °C."}}, "precursor_on_a_full_layer": {"W(110)": {"cell": "1.48 nm², with 136 atoms in the slab and its layer, 2×2 k-points and a cutoff of 570 eV", "doubts": ["Some of these results are doubtful; see the notes after them."], "not_searched": ["The clean face's reaction WF₆ → WF₅* + F* wasn't searched here."], "whole_molecule": {"held_by": "the charge that it has traded with the surface, with hydrogen bonding of its F to an inhibitor's H", "shortest_distances_Å": {"its F to an inhibitor's H": 2.18}, "height_of_its_W_above_the_undisturbed_layer's_highest_heavy_atom_Å": 0.8, "bader_charge_of_the_bound_molecule_e": -0.7, "binding_energy_eV": {"r²SCAN+rVV10": -1.2, "rev-vdW-DF2": -0.99, "optB88-vdW": -1.21, "spread": "0.22 eV (18%)"}, "vibrations": "estimated", "desorption": {"log10_prefactor_per_second_at_400_C": 15.5, "log10_rate_constant_per_second": {"r²SCAN+rVV10": [5.3, 7.6, 9.0], "rev-vdW-DF2": [7.3, 9.2, 10.3], "optB88-vdW": [5.2, 7.5, 9.0], "spread": [2.1, 1.7, 1.3]}}}, "notes_on_the_results": {"doubts": ["The bound precursor is partly or wholly an ion, with no bond to the face or the layer. Such ions repel, so this binding holds only for about one to a cell, and doesn't show that they would fill the sites. No hybrid checked that transfer of charge, which semilocal functionals tend to overstate."]}}}, "precursor_on_a_layer_with_one_molecule_missing": {"W(110)": {"cell": "1.48 nm², with 123 atoms in the slab and its layer, 2×2 k-points and a cutoff of 570 eV", "not_searched": ["No further reaction was searched, since in the learned potential the precursor reacts freely with the face itself."], "whole_molecule": {"held_by": "bonding of its F to the face's W, bonding of its W to the face's W and hydrogen bonding of its F to an inhibitor's H", "shortest_distances_Å": {"its F to the face's W": 2.06}, "height_of_its_W_above_the_undisturbed_layer's_highest_heavy_atom_Å": 0.1, "bader_charge_of_the_bound_molecule_e": -1.9, "binding_energy_eV": {"r²SCAN+rVV10": -3.43, "rev-vdW-DF2": -2.88, "optB88-vdW": -3.04, "spread": "0.55 eV (16%)"}, "vibrations": "estimated", "desorption": {"log10_prefactor_per_second_at_400_C": 17.7, "log10_rate_constant_per_second": {"r²SCAN+rVV10": [-14.7, -7.5, -2.9], "rev-vdW-DF2": [-9.3, -3.3, 0.5], "optB88-vdW": [-11.0, -4.6, -0.5], "spread": [5.4, 4.2, 3.4]}}}, "fastest_reaction_by_r²SCAN+rVV10_at_400_C": {"equation": "WF₆ → WF₅* + F*", "doubts": ["Some of these results are doubtful; see the notes after them."], "sort": "scission of its W–F bond", "lengths_at_its_top_Å": {"W–F, parting": 2.47}, "reaction_energy_eV": {"r²SCAN+rVV10": -3.46, "rev-vdW-DF2": -2.87, "optB88-vdW": -3.04, "spread": "0.59 eV (17%)"}, "vibrations": "from the clean face and estimated", "log10_prefactor_per_second_at_400_C": 13.3, "notes_on_the_results": {"doubts": ["By r²SCAN+rVV10 at 400 °C its product mostly falls back, so its rate rests on the assumed further step, and would be higher if that is quicker, as when its parts move apart on the metal or one of them desorbs."]}}}}, "comparison": {"about": "These are calculated steps on ideal slabs, and no forecast of whether or where a film grows, even where the methods agree. A rule that we built on such steps called 22 of 50 published cases of selective deposition rightly (44%), where always saying “no selectivity” gets 25. What follows comes from the same states as the rates above. The precursor's uptake is how often an empty site gains it for at least a second. Where the bound molecule stays that long, every collision is assumed to count, less any that a calculated saddle before that state turns back. Otherwise it's the collisions times the chance of its likeliest reaction that leaves its central atom there. It has a range where a product can fall back or carry that atom off, or where the whole molecule, if it ignored its neighbours, would fill most sites but leaves within a second, as the further step that uses that state up takes a second or no time. Where r²SCAN+rVV10 has a by-product leave within that second, its calculated exit is the further step, and gives no range. By our own criterion the inhibitor stays where a lone molecule takes the layer's form within 100 s at 100 Pa, and then can't return to the gas within a second. A form that loses an H to a metal, or an acidic one to a bare metallic nitride's N or a metal's adsorbed O (whose hop to the metal is assumed), stays instead unless it's over 0.2 eV uphill in free energy, with that H adsorbed or gone as H₂ at 0.1 Pa, and always where we lack the H's energy. The layer is then taken to be complete, unless heat removes one of its molecules, or takes one over the top of a scission on a metal (other than a β hydrogen's), within a second, which may only thin it, and the precursor then has no rate. Nor has it where a form that wouldn't last crosses such a top, or loses one of two fragments other than H, sooner than it returns to the gas. Otherwise, where no form stays the surface is taken to be clean, though a few molecules may still break there, and where only another form does, whose layer wasn't calculated, the precursor has no rate. A layer is full by our own cut-off on what a further molecule gains, and a missing molecule's site is as it was before the inhibitor came. Further bonds, cross-links and reactions of a molecule's leftover ligands are left out, and only a few sorts of loss were searched. A form that has given off a by-product is assumed not to return, though on a hydroxylated oxide it might, by taking a neighbouring OH's proton.", "the_inhibitor's_fate": {"W(110)": {"note": "These leave out its decomposition, which has no calculated rate.", "r²SCAN+rVV10": ["stays unless it decomposes", "stays unless it decomposes", "stays unless it decomposes"], "rev-vdW-DF2": ["stays unless it decomposes", "stays unless it decomposes", "stays unless it decomposes"], "optB88-vdW": ["stays unless it decomposes", "stays unless it decomposes", "stays unless it decomposes"]}, "Si₃N₄": {"r²SCAN+rVV10": ["reacts too slowly to stay", "reacts too slowly to stay", "reacts too slowly to stay"], "rev-vdW-DF2": ["reacts too slowly to stay", "reacts too slowly to stay", "reacts too slowly to stay"], "optB88-vdW": ["reacts too slowly to stay", "reacts too slowly to stay", "reacts too slowly to stay"], "HSE06-D3(BJ)": ["reacts too slowly to stay", "reacts too slowly to stay", "reacts too slowly to stay"], "ωB97M-V": ["reacts too slowly to stay", "reacts too slowly to stay", "reacts too slowly to stay"]}}, "log10_of_the_precursor's_uptake_on_W(110)_over_that_on_Si₃N₄": {"without the inhibitor": {"r²SCAN+rVV10": [0.2, 0.5, 0.8], "rev-vdW-DF2": [0.7, 1.2, 1.4], "optB88-vdW": [0.0, 0.3, 0.5], "spread": [0.7, 0.9, 0.9]}}, "at_400_C": {"the inhibitor": "By r²SCAN+rVV10, on W(110) the inhibitor stays unless it decomposes, and on Si₃N₄ it reacts too slowly to stay. On W(110) no rate is given for the layer's loss by heat. The film's own surface is like W(110), so in this model further doses of the inhibitor would fare on the film as they do there.", "without the inhibitor": "By r²SCAN+rVV10, on W(110) the precursor is taken up by reacting (WF₆ → WF₅* + F* (one of its paths)), at about 10^4 s⁻¹. On Si₃N₄ the precursor is taken up by reacting (N–H* + WF₆ → N–WF₅* + HF), at about 10^4 s⁻¹. Its calculated uptake is within tenfold on the two by r²SCAN+rVV10 and optB88-vdW, but at least tenfold faster on W(110) by rev-vdW-DF2. It's over 1 s⁻¹ on both by all 3 methods."}}, "run_times": {"about": "Measured hours of all the calculations that this pair draws on, most of which other records share. A card is a GPU.", "programs": ["dft", "dft", "PET-MAD-S 1.6.0", "simple-dftd3 1.7"], "r²SCAN+rVV10": {"core_hours": 1744.24}, "rev-vdW-DF2": {"core_hours": 140.68}, "optB88-vdW": {"core_hours": 199.26}, "HSE06-D3(BJ)": {"core_hours": 4.58, "card_hours": 0.07}, "ωB97M-V": {"core_hours": 10.26, "card_hours": 0.09}, "searches, and other runs": {"core_hours": 426.09, "card_hours": 0.2}}}